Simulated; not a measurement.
{"formula": "CsRbFe2Br8", "space_group": "P-1", "property": "orbital make-up of the electronic states", "method": {"name": "r²SCAN+U+rVV10 (U = 2.5 eV on Fe), with Löwdin's projections of the states", "program": "our DFT code", "known_error": "In our tests on eleven compounds of Cr to Ni, VASP's U, which acts on other orbitals than our DFT code's, gave the d states 1 to 9 points more of the valence edge, in one made the lowest empty state another band's, and moved the d states' centre up by up to 0.4 eV and the anion's p down by up to 0.6 in the five where those were compared, while another choice of orbitals often changes a share by 10 to 60% of itself."}, "notes": ["Our DFT code projects the states on free atoms' orbitals, made orthogonal by Löwdin's method, and our own script averages over energy, so counts and shares are approximate.", "A shell's centre is the mean energy of the middle 80% of its filled states, over all its element's atoms, and its marks are the means around their 10% and 90% points. Its count includes its share of the bonds, so a formally empty shell has one too.", "Energies are from the valence-band top, and states are counted down to −12 eV, or −17 for Cs 5p, Rb 4p and Br 4p. A shell may have gaps between its marks, so its centre is a mean and needn't be a level. Weight in a distant band can pull a mark far out, and the centre too.", "The U lowers the filled states of the shell that it acts on and raises the empty ones, so these figures depend on its size.", "The shares of the highest filled and the lowest empty state are means over any states that are degenerate with them. Those within 0.3 eV can differ, since a flatter band nearby can outweigh that state.", "The rest of the states lies in shells that aren't named, such as most elements' outer s, or in no orbital, as between the atoms. Most metals' empty p shells aren't projected on, so their neighbours' counts and shares take in part of that weight.", "The empty d shell of Cs isn't projected on, so the other atoms' shares take in part of that weight.", "These states are calculated without spin–orbit coupling, which would split Br 4p, Cs 5p and Rb 4p.", "The remaining notes are on the crystal's structure and ground state.", "In our tests on five chlorides and bromides, the gap in r²SCAN with a U was up to 1.5 eV too narrow.", "r²SCAN+U+rVV10 can choose the wrong magnetic order, or give one to a crystal that really has none."], "values": {"filled_shells": {"Cs 5p": {"electrons_per_atom": 6.0, "centre_eV": -6.54, "lower_mark_eV": -6.6, "upper_mark_eV": -6.4}, "Rb 4p": {"electrons_per_atom": 6.0, "centre_eV": -9.25, "lower_mark_eV": -9.3, "upper_mark_eV": -9.2}, "Fe 3d": {"electrons_per_atom": 5.9, "centre_eV": -5.31, "lower_mark_eV": -6.0, "upper_mark_eV": -1.3}, "Br 4p": {"electrons_per_atom": 5.5, "centre_eV": -1.24, "lower_mark_eV": -2.8, "upper_mark_eV": -0.3}}, "shares_within_0.3_eV_of_the_valence_band_top_percent": {"Br 4p": 96, "Fe 3d": 3, "the rest": 1}, "shares_within_0.3_eV_of_the_conduction_band_bottom_percent": {"Fe 3d": 77, "Br 4p": 20, "the rest": 3}, "shares_of_the_highest_filled_state_percent": {"Br 4p": 94, "Fe 3d": 5, "the rest": 1}, "shares_of_the_lowest_empty_state_percent": {"Fe 3d": 70, "Br 4p": 27, "the rest": 4}}, "structure": {"cell": {"a": 6.375, "b": 6.514, "c": 11.477, "alpha": 89.46, "beta": 89.19, "gamma": 71.88}, "sites": [["Cs", "1a", 0, 0, 0], ["Rb", "1b", 0, 0, 0.5], ["Fe", "2i", 0.4921, 0.4244, 0.2556], ["Br", "2i", 0.1264, 0.6188, 0.7443], ["Br", "2i", 0.2982, 0.7962, 0.2567], ["Br", "2i", 0.4134, 0.2633, 0.428], ["Br", "2i", 0.4148, 0.2714, 0.0825]], "relaxed_in": "r²SCAN+U+rVV10 (U = 2.5 eV on Fe)", "starting_structure": "a calculated one from the Alexandria database"}, "ground_state": {"method": "r²SCAN+U+rVV10", "program": "our DFT code", "energy_above_hull_meV_per_atom": 33, "magnetic_order": "antiferromagnetic"}, "notes_on_the_results": {"notes": ["The highest energy at which Cs 5p holds most of the states is −6.48 eV, and the next band begins 0.50 eV above that. The highest energy at which Rb 4p holds most of the states is −9.18 eV, and the next band begins 2.60 eV above that.", "The remaining notes are on the crystal's structure and ground state.", "The crystal's relaxation began in space group C2/m with 12 atoms in the primitive cell, and didn't keep that symmetry."]}, "run_times": {"this_property": ["Our DFT code, r²SCAN+U+rVV10 single point with density of states (24 atoms, 36 k-points, 225-point k-mesh for the density of states, spin-polarised): 3.5 min on 16 vCPUs (Intel Xeon)."]}}